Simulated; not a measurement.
{"formula": "C19H17NO3", "space_group": "P-1", "property": "effective masses", "method": {"name": "r²SCAN+rVV10 without spin–orbit coupling or phonons, as the bare bands' conductivity masses, averaged over each edge's carriers at 300 K", "program": "The DFT code and BoltzTraP2 26.3.1"}, "notes": ["A carrier's mass is the harmonic mean over directions.", "The distance to the next band is the least at one k-point, among the states within 0.1 eV of the edge.", "A density-of-states mass gives the effective density of states at 300 K, and can lie under the conductivity mass where a band isn't parabolic.", "Values are capped at 50 mₑ. A heavier mass is only rough, and the interpolation's noise can make it far too light.", "Coordinates of k are in the reciprocal axes of the conventional cell.", "The remaining notes are on the crystal's structure and ground state.", "In a crystal of molecules, the gap in r²SCAN+rVV10 was typically 35 to 45% narrower than by G₀W₀ in our tests."], "values": {"electron_mass_mₑ": 39, "electron_masses_by_direction_mₑ": {"at 10° from [1−11]": 17, "at 4° from [011]": "over 50", "at 19° from the normal to the bc plane": "over 50"}, "electron_density_of_states_mass_mₑ": 13, "effective_density_of_conduction_states_at_300_K_per_cm3": 1.2e+21, "conduction_bottom_at": "zone-boundary point k = (0, 0.5, −0.5)", "distance_to_the_next_conduction_band_eV": 0.04, "hole_mass_mₑ": 8.0, "hole_masses_by_direction_mₑ": {"at 8° from a": 4.9, "at 20° from c": 8.0, "at 21° from the normal to the ac plane": 21}, "hole_density_of_states_mass_mₑ": 5.7, "effective_density_of_valence_states_at_300_K_per_cm3": 3.4e+20, "valence_top_at": "zone-boundary point k = (0.5, −0.5, 0)", "distance_to_the_next_valence_band_eV": 0.07}, "structure": {"cell": {"a": 8.971, "b": 8.583, "c": 10.387, "alpha": 109.26, "beta": 92.33, "gamma": 102.87}, "sites": [["C", "2i", 0.0192, 0.2368, 0.0695], ["C", "2i", 0.0252, 0.6874, 0.2635], ["C", "2i", 0.0372, 0.2712, 0.8437], ["C", "2i", 0.0463, 0.7259, 0.0403], ["C", "2i", 0.0685, 0.3181, 0.6211], ["C", "2i", 0.1081, 0.1726, 0.3886], ["C", "2i", 0.1571, 0.1942, 0.0644], ["C", "2i", 0.1684, 0.6467, 0.2605], ["C", "2i", 0.1796, 0.2237, 0.8413], ["C", "2i", 0.1885, 0.6855, 0.0378], ["C", "2i", 0.2339, 0.6008, 0.3654], ["C", "2i", 0.2366, 0.186, 0.9484], ["C", "2i", 0.25, 0.1153, 0.4193], ["C", "2i", 0.2519, 0.6472, 0.1449], ["C", "2i", 0.3728, 0.5597, 0.3572], ["C", "2i", 0.397, 0.6064, 0.1422], ["C", "2i", 0.3937, 0.8482, 0.7305], ["C", "2i", 0.4568, 0.5637, 0.2453], ["C", "2i", 0.4924, 0.0804, 0.3505], ["H", "2i", 0.0405, 0.0753, 0.2954], ["H", "2i", 0.0443, 0.7568, 0.8428], ["H", "2i", 0.0837, 0.899, 0.51], ["H", "2i", 0.1458, 0.2909, 0.3677], ["H", "2i", 0.1729, 0.598, 0.4531], ["H", "2i", 0.2081, 0.1662, 0.1477], ["H", "2i", 0.2427, 0.2175, 0.7536], ["H", "2i", 0.2497, 0.6804, 0.9488], ["H", "2i", 0.29, 0.8936, 0.7247], ["H", "2i", 0.3452, 0.1501, 0.9454], ["H", "2i", 0.3606, 0.7092, 0.6898], ["H", "2i", 0.4191, 0.5236, 0.4381], ["H", "2i", 0.4406, 0.8905, 0.8387], ["H", "2i", 0.4319, 0.4664, 0.7569], ["H", "2i", 0.4591, 0.6095, 0.0553], ["H", "2i", 0.4579, 0.9413, 0.3117], ["H", "2i", 0.4642, 0.8761, 0.541], ["O", "2i", 0.1897, 0.4275, 0.6377], ["O", "2i", 0.2645, 0.0508, 0.5056], ["O", "2i", 0.3547, 0.1412, 0.3374], ["N", "2i", 0.0143, 0.1929, 0.4989]], "relaxed_in": "r²SCAN+rVV10", "starting_structure": "a measured one from the Crystallography Open Database"}, "ground_state": {"method": "r²SCAN+rVV10", "program": "dft", "energy_above_hull_meV_per_atom": 164, "magnetic_order": "none"}, "notes_on_the_results": {"notes": ["Electrons, whose edge lies at the zone-boundary point k = (0, 0.5, −0.5): 17.0 mₑ at 10° from [1−11], 73 at 4° from [011] and 220 at 19° from the normal to the bc plane, with a harmonic mean of 39.0. Their density-of-states mass, with all bands and valleys, is 13.5 mₑ. At the edge's own wavevector, the next band lies 0.10 eV higher. Among the states within 0.1 eV of the edge, that vertical distance falls to about 0.04 eV.", "The remaining notes are on the crystal's structure and ground state.", "Its volume ends 5% smaller and its cell's b ends 7% shorter than in the measured structure from which it began. The calculation leaves out thermal and zero-point expansion."], "on_the_method": {"known_error": "We have no test on crystals of molecules or on bands as narrow as its electrons' and holes', whose masses depend strongly on the functional, and whose real carriers often hop as small polarons."}}, "run_times": {"this_property": ["r²SCAN+rVV10 single point with band energies, 5 runs (80 atoms, 18 k-points): from 7 s (bands at 1 k-point) to 2.5 min (bands at 218 k-points) on 16 vCPUs, summing to 6.5 min.", "BoltzTraP2, band interpolation and Boltzmann transport (80 atoms, 4 bands, 224 irreducible k-points): 2 s on 4 vCPUs (Intel Xeon).", "Together these used 1.7 vCPU-hours."]}}